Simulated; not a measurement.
{"formula": "ScGaMoO6", "space_group": "P4_2nm", "property": "spin–orbit splittings at the band edges", "method": {"name": "r²SCAN with spin–orbit coupling", "program": "dft", "known_error": "In our tests on 11 semiconductors with no atom heavier than tellurium, r²SCAN's split-off energies were typically 5% under the measured ones (in Carrier and Wei, arXiv:cond-mat/0403409), while its gaps are usually too narrow, and its spin splittings have had only one test against measurement (Sakano et al., arXiv:1205.3005)."}, "notes": ["The bands, and so the gap, were made self-consistent with spin–orbit coupling, with no atom moved.", "The remaining notes are on the crystal's structure and ground state.", "The gap in r²SCAN is typically 20 to 30% too narrow, by our tests."], "structure": {"cell": {"a": 4.673, "c": 9.076}, "sites": [["Sc", "2a", 0, 0, 0], ["Ga", "2a", 0, 0, 0.3288], ["Mo", "2a", 0, 0, 0.6659], ["O", "4c", 0.1852, 0.1852, 0.4994], ["O", "4c", 0.1992, 0.1992, 0.8124], ["O", "4c", 0.2069, 0.2069, 0.1706]], "relaxed_in": "r²SCAN", "starting_structure": "a calculated one from the Alexandria database"}, "values": {"r²SCAN_gap_without_the_coupling_eV": 1.88, "r²SCAN_gap_with_the_coupling_eV": 1.88, "valence_top_at": "Γ", "conduction_bottom_at": "Γ", "valence_spin_splitting_meV": 0, "valence_spin_splitting_coefficient_α_eV_Å": "under 0.05", "conduction_spin_splitting_meV": 0, "conduction_spin_splitting_coefficient_α_eV_Å": "under 0.05"}, "ground_state": {"method": "r²SCAN", "program": "dft", "energy_above_hull_meV_per_atom": 87, "magnetic_order": "none"}, "notes_on_the_results": {"notes": ["Without the coupling, neither edge is a threefold level that lies clear of the other bands, so no split-off energy is given.", "Spins at the valence edge: the band's two branches lie within 1 meV of each other. Near Γ they have no splitting that is linear in k, or one with a coefficient under 0.05 eV Å.", "Spins at the conduction edge: the band's two branches lie within 1 meV of each other. Near Γ they have no splitting that is linear in k, or one with a coefficient under 0.05 eV Å."]}, "run_times": {"this_property": ["r²SCAN+SOC single point with band energies (18 atoms, 75 k-points, with a search for the band edges over many further k-points): 37 s on 16 vCPUs (AMD EPYC)."]}}